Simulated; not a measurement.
{"formula": "Ba2CaF8", "space_group": "Cm", "property": "lattice thermal conductivity", "of": {"temperature_K": 600}, "method": {"name": "the phonons' Boltzmann equation with three-phonon, four-phonon and isotope scattering but none by spins, and wave-like tunnelling between branches, on forces from r²SCAN", "program": "The DFT code, phono3py 4.13 and FourPhonon 1.3, with our own scripts for the force constants", "known_error": "In our tests near 300 K, some in PBEsol, crystals that were too anharmonic for this method or had imaginary modes came out at 0.3 to 4 times the measured value."}, "notes": ["The crystal is taken as perfectly ordered, and any mixing of its elements on one kind of site, as in a solid solution, would usually lower the conductivity, and greatly if their masses differ widely.", "The forces are those of the ferromagnetic state that was calculated, at 0 K. Heat that the spins carry is left out, and so is their scattering of phonons. That scattering would lower the lattice's part, above all where the spins are disordered. In our test at 300 K, MnF₂, MnO and MnTe, and NiO and Fe₂O₃ with a U, came out at 0.7 to 1.4 times their measured conductivities, but Cr₂O₃ at 3.4 times.", "An element's sites are numbered in the order in which the structure lists them.", "Wavevectors q are in the reciprocal axes of the conventional cell. After ≡ comes the shortest equivalent one.", "The remaining notes are on the crystal's structure and ground state.", "Where the moments lie on non-metals, the gap in r²SCAN can be far narrower than a hybrid functional's.", "r²SCAN can choose the wrong magnetic order, or give one to a crystal that really has none."], "caution": "Some of these results are doubtful; see the notes after them.", "structure": {"cell": {"a": 6.975, "b": 13.117, "c": 4.32, "beta": 121.5}, "sites": [["Ba", "4b", 0, 0.1659, 0], ["Ca", "2a", 0.449, 0, 0.8717], ["F", "2a", 0.2687, 0, 0.2197], ["F", "2a", 0.7816, 0, 0.9112], ["F", "4b", 0.012, 0.3215, 0.4846], ["F", "4b", 0.1953, 0.3589, 0.2685], ["F", "4b", 0.2399, 0.1449, 0.7045]], "relaxed_in": "r²SCAN", "starting_structure": "a calculated one from the Alexandria database"}, "values": {"conductivity_W_per_m_K": null}, "ground_state": {"method": "r²SCAN", "program": "dft", "energy_above_hull_meV_per_atom": 51, "magnetic_order": "ferromagnetic", "kind_of_order_is_decided_in_this_method": false}, "notes_on_the_results": {"notes": ["Those differ slightly, which adds to the error of any difference between the runs, and can by itself fail a check.", "The conductivity isn't settled, since in displacements as large as thermal motion's at 600 K the cubic forces are 61.6% of the harmonic ones, and we trust force constants of the lattice at rest only up to 30%. The fitted force constants give no imaginary phonon.", "Its phonons' widths are on average 19.9% of their frequencies, counting none as over 100%, where we trust this perturbation theory only up to 8%. Without four-phonon scattering, whose calculated rates are unsure once they are so high, the mean width would be 11.9%. The solution itself came to 0.74 W/(m K), as a mean over directions. That and the figures below may be far off, and count as no values. In our tests, crystals that were too anharmonic mostly came out at 0.4 to 0.9 times their measured conductivities, but CuI at 4 times. The force constants were fitted to the forces in 134 randomly displaced supercells, with Born charges found by perturbation theory with PBEsol, on the crystal as relaxed in that.", "By direction, the solution came to 0.84 W/(m K) along a, 0.72 along b and 0.78 along c, and its principal values are 0.62, 0.72 and 0.87. The lowest lies 22° from the normal to a and b.", "The heat capacity is 2.64 MJ/(m³ K). In displacements as large as classical thermal motion's, the cubic forces are 62% of the harmonic ones. The strongest bonds set that figure, which says little of a loosely held atom. Over all the modes, most of which carry little heat, the phonons' widths are on average 19.9% of their frequencies, and would be 11.9% without four-phonon scattering. Four-phonon collisions make 25% of the scattering of those that carry the heat.", "Half of the heat is carried by phonons below 44 cm⁻¹, and nine tenths below 181, in a spectrum that reaches 399. Half is carried by free paths of over 2.6 nm, in modes that hold 0.76% of the heat capacity. Half is carried by phonons that are faster than 2.3 km/s, and half by those that live longer than 0.99 ps. These medians follow whichever modes still carry the heat, so more scattering can raise them.", "By frequency, in steps of 50 cm⁻¹ from zero, the shares of the heat are 57, 27, 4, 3, 3 and 2%, with 3% above 300. By branch, counted from the lowest at each wavevector, the first 6 carry 27, 26, 23, 4, 2 and 2%, and the other 27 together 16%.", "These are the 8 modes with the largest shares of the heat on this mesh of 910 wavevectors, each with its number of equivalent wavevectors, its frequency, speed and lifetime, and their joint share: branch 3 at q = (0, 0, 1/13), ×2, 32 cm⁻¹, 4.5 km/s, 3.2 ps, 2.4%; branch 3 at q = (1/7, 1/5, 0), ×4, 44 cm⁻¹, 4.4 km/s, 1.6 ps, 2.0%; branch 3 at q = (1/7, 0, −1/13), ×2, 37 cm⁻¹, 4.8 km/s, 2.2 ps, 2.0%; branch 3 at q = (0, 1/5, 1/13), ×4, 38 cm⁻¹, 4.3 km/s, 1.8 ps, 2.0%; branch 3 at q = (1/7, 1/5, −1/13), ×4, 39 cm⁻¹, 4.3 km/s, 1.7 ps, 2.0%; branch 3 at q = (0, 1/5, 0), ×2, 23 cm⁻¹, 4.3 km/s, 3.8 ps, 1.9%; branch 3 at q = (1/7, 0, 0), ×2, 35 cm⁻¹, 4.3 km/s, 2.6 ps, 1.9%; branch 1 at q = (1/7, 1/5, −1/13), ×4, 18 cm⁻¹, 2.6 km/s, 3.8 ps, 1.6%. The modes nearest Γ also stand for the longer waves that the mesh misses, so their shares, and those of the lowest frequencies, depend on the mesh. The four-phonon rates are sampled at random, so the lifetime and share of a mode that is scattered mostly that way can be far off.", "It would be 14% higher without four-phonon scattering, the same with one isotope of each element, and the same by relaxation times. Tunnelling between modes gives 62% of it, or 0.46 W/(m K), which is left out of the shares of the heat above. Our own correction for the longest sound waves, which phono3py's mesh samples poorly, gives 5% of the conductivity. In grains of 100 nm, whose walls scatter every phonon, it is 0.72 W/(m K), or 97% as much. That includes 0.46 W/(m K) of tunnelling, which was calculated again with the walls' scattering added to the modes' widths. Of the heat in those grains, tunnelling aside, half is carried below 45 cm⁻¹ and nine tenths below 187, and the lowest three branches carry 75%. With tunnelling, the conductivity within such a grain is 0.82 W/(m K) along a, 0.71 along b and 0.77 along c. Tunnelling isn't calculated again for the mean values without four-phonon scattering and with one isotope of each element, but is held at 0.46 W/(m K).", "By the fitted force constants, the lowest optical mode at Γ is 72 cm⁻¹, moving the atoms mostly along c, with 76% of its kinetic energy on Ba and 23% on F; and the lowest mode of the waves that double the cell, at the zone-boundary point q = (1, 0, 0) ≡ (0, 1, 0), is 45 cm⁻¹, moving the atoms mostly along c, with 68% of its kinetic energy on Ba and 32% on F (16% on F3 and 10% on F4). A mode can be low because its atoms are heavy, so these shares needn't show which atom is held most loosely.", "At 600 K its phonons are strongly damped. Heat then also shifts their frequencies, which is left out, and can change the value by a third or more.", "A separate calculation of its harmonic spectrum, by frozen waves, found no imaginary mode at its own wavevectors.", "The remaining notes are on the crystal's structure and ground state.", "The magnetic order is undecided, since the lowest states are too close to rank with confidence."]}, "run_times": {"this_property": ["Drawing of randomly displaced supercells: 2 s on 4 vCPUs (AMD EPYC).", "r²SCAN single point, 136 runs (spin-polarised): from 8 s (33 atoms, 12 k-points) to 62 s (55 atoms, 12 k-points) on 16 vCPUs, summing to 57 min.", "r²SCAN single point, 10 runs (spin-polarised): from 33 s (33 atoms, 24 k-points) to 2.8 min (33 atoms, 18 k-points) on 16 vCPUs, summing to 15 min.", "PBEsol single point, 2 runs (11 atoms, spin-polarised): 15 s (63 k-points) and 39 s (240 k-points) on 4 vCPUs (Intel Xeon).", "PBEsol relaxation (11 atoms, 135 k-points, spin-polarised, 8 steps): 13 s on 16 vCPUs (AMD EPYC).", "PBEsol single point with band energies, 3 runs (11 atoms, 240 k-points, spin-polarised): from 13 s (bands at 17 k-points) to 34 s (bands at 250 k-points) on 16 vCPUs (Intel Xeon), summing to 77 s.", "PBEsol DFPT permittivity and Born charges with their ground state (11 atoms, 240 k-points, further k-points of its own for the field's response, spin-polarised): 37 s on 16 vCPUs (AMD EPYC).", "phono3py and FourPhonon, phonon Boltzmann transport with three-phonon scattering and randomly sampled four-phonon processes, after a fit of force constants to given forces (11 atoms, 910 three-phonon q-points): 8.5 min on 16 vCPUs (AMD EPYC).", "Together these used 22 vCPU-hours."]}}